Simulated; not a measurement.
{"formula": "LuZrGe4", "space_group": "Amm2", "property": "electric field gradients and quadrupole couplings", "method": {"name": "r²SCAN", "program": "dft", "known_error": "In our tests on 74 crystals, 83 quadrupole couplings of various elements lay typically 10% from the measured ones, and within 25% four times in five, though small ones can be far off."}, "notes": ["The gradients are for atoms at rest. Vzz is the tensor's principal value of largest size. A coupling is the size of eQVzz/h, for the isotope's tabulated quadrupole moment Q (Stone, IAEA, INDC(NDS)-0833, 2021). A site's number counts its element's sites in the structure's order.", "Spin–orbit coupling is left out, which can move the gradients at and beside Lu. In our tests it moved some heavy elements' by next to nothing, and Bi's in Bi₂Se₃ by over half."], "caution": "Some of these results are doubtful; see the notes after them.", "values": {"sites": {"Lu": {"Vzz_1e21_V_per_m2": -4.35, "asymmetry": 0.75, "isotope": "175Lu", "quadrupole_coupling_size_MHz": 367, "highest_NQR_line_MHz": 73.9}, "Zr": {"Vzz_1e21_V_per_m2": -1.58, "asymmetry": 0.76, "isotope": "91Zr", "quadrupole_coupling_size_MHz": 6.72, "highest_NQR_line_MHz": 1.85}, "Ge1": {"Vzz_1e21_V_per_m2": -14.9, "asymmetry": 0.1, "Vzz_axis": "along c", "isotope": "73Ge", "quadrupole_coupling_size_MHz": 70.6, "highest_NQR_line_MHz": 11.8}, "Ge2": {"Vzz_1e21_V_per_m2": 10.6, "asymmetry": 0.83, "Vzz_axis": "along c", "isotope": "73Ge", "quadrupole_coupling_size_MHz": 50.3, "highest_NQR_line_MHz": 7.89}, "Ge3": {"Vzz_1e21_V_per_m2": 9.59, "asymmetry": 0.99, "isotope": "73Ge", "quadrupole_coupling_size_MHz": 45.4, "highest_NQR_line_MHz": 6.94}, "Ge4": {"Vzz_1e21_V_per_m2": -13.9, "asymmetry": 0.06, "Vzz_axis": "along c", "isotope": "73Ge", "quadrupole_coupling_size_MHz": 66.1, "highest_NQR_line_MHz": 11.0}}}, "structure": {"cell": {"a": 3.791, "b": 3.863, "c": 15.618}, "sites": [["Lu", "2a", 0, 0, 0], ["Zr", "2b", 0.5, 0, 0.2134], ["Ge", "2a", 0, 0, 0.3547], ["Ge", "2a", 0, 0, 0.665], ["Ge", "2b", 0.5, 0, 0.5574], ["Ge", "2b", 0.5, 0, 0.8523]], "relaxed_in": "r²SCAN", "starting_structure": "a calculated one from the Open Quantum Materials Database"}, "ground_state": {"method": "r²SCAN", "program": "dft", "energy_above_hull_meV_per_atom": 0, "magnetic_order": "none"}, "notes_on_the_results": {"notes": ["By Löwdin's projections, Ge1's p orbital along the axis of Vzz holds 1.12 electrons, and the two across it 0.81 each on average; Ge2's p orbital along the axis of Vzz holds 0.83 electrons, and the two across it 1.01 each on average; Ge4's p orbital along the axis of Vzz holds 1.11 electrons, and the two across it 0.81 each on average. These counts move charge from anions to cations, so they compare only between sites with like neighbours, and to about 0.03 electron. In our tests such counts followed large changes of a gradient, but not always those of about 10%.", "At Lu and Zr, a coarser mesh of k-points may change the gradient by up to a quarter, or by 0.04 × 10²¹ V/m² where it is small.", "Where the asymmetry is near 1, Vzz's sign and axis say little."]}, "run_times": {"this_property": ["r²SCAN single point with electric field gradients (6 atoms, 3,528 k-points): 60 s on 16 vCPUs (Intel Xeon).", "r²SCAN single point with electric field gradients (6 atoms, 1,584 k-points): 62 s on 4 vCPUs (Intel Xeon).", "r²SCAN single point (6 atoms, 800 k-points): 89 s on 4 vCPUs (Intel Xeon).", "Together these used 26 vCPU-minutes."]}}